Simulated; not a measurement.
{"property": "hyperfine couplings of a paramagnetic defect, as ESR and ENDOR would see them", "host": "α-Al₂O₃", "formula": "Al2O3", "defect": "N on a site of O next to a vacancy of O", "symbol": "N_O–v_O", "charge": 2, "spin_S": "1/2", "method": "Every coupling is calculated by DFT, and not measured, in the plane-wave PAW program VASP 6.6.1 (a patched build), with the tensors as in Szász, Hornos, Marsman and Gali (Phys. Rev. B 88, 075202). Each is under its method's name: the screened hybrid HSE06; DD-PBE0, an unscreened hybrid with a share of 1/ε∞ = 0.322 of exact exchange (with ε∞ from r²SCAN in our DFT code); the meta-GGA r²SCAN; or the GGA PBEsol. With less exact exchange a trapped carrier tends to spread further. The cell has 190 sites, on r²SCAN's lattice from our DFT code, with the Γ point alone, a cutoff of 400 eV and the PAW files Al_GW, N and O. The starting structure and the spin came from an earlier search over sites, shapes and spins, in r²SCAN and HSE06 in our DFT code. HSE06 relaxed it at that spin, aiming at forces under 0.05 eV/Å. Each method was then made self-consistent at that one structure and spin, from HSE06's orbitals. The contact term includes VASP's perturbative term for the core's polarisation at N and O, which VASP finds with a GGA's potential in every method. It leaves out the frozen core's polarisation at Al. The calculation is scalar-relativistic, with no spin–orbit coupling, and so has no g shift and no orbital term. It has no vibrations either. Nuclear spins, moments and abundances are from EasySpin's table, after Stone (IAEA INDC(NDS)-0658 and 0650).", "lab_check": "For nuclei other than transition-metal guests' own, the method passed its check against 73 measured couplings of 45 centres: HSE06's median error in a coupling's size was 7%, with 65 within 30%. DD-PBE0's was 7%, r²SCAN's 10% and PBEsol's 19%. HSE06's median error in 16 measured quadrupole couplings' sizes was 8%, and 58 of 71 centres had the point group of their source's model. Signs weren't checked, and many of the measured values were read from abstracts or from others' tables. Another 8 measured centres have no finished calculation.", "known_error": "In tests in HSE06 on a few centres, the largest coupling of the atom with the most spin changed by up to 7% in a cell twice as large (5 centres, in SiC, AlN, Si₃N₄ and HfO₂), by up to 3% with a higher cutoff and finer grids (9 centres), and by under 1% when relaxed further (10). In the first two of those tests, weaker couplings changed by up to 11% and 6%. All of those were at the Γ point. For five more centres in smaller cells of InGaZnO₄, In₂O₃ and ZnO, three of them at a mean-value point, the higher cutoff and finer grids changed none by over 4%. In narrower gaps the spin reaches further, and the errors are larger: for Se⁺ in Si, in PBEsol, 512 sites on a mesh changed the nearest Si's coupling by about 20%, and a weaker one by over a factor of two. Each PAW file was tested on a few small radicals or free ions, against all-electron X2C in PySCF in the same functional, with the coupling's operator by our own code. Each isotope below has VASP's error in a for the worst test with s-like spin, and for the worst with pure p or d spin, whose a comes from polarisation alone, where there was such a test. Those errors are percentages of the all-electron HSE06 value, and a positive one lies on the side away from zero. With p or d spin, much of r²SCAN's and PBEsol's difference from HSE06 in a is this error in the core's treatment, so b and the atoms' spins compare the functionals more fairly. The field gradients weren't tested in that way. Quadrupole couplings of B, Zn, Ga, Ge and In may be somewhat off. Searching 61 defects again, with three times the random moves, found a lower state at 7 of their 183 stable charges (4%).", "definitions": "Couplings are for H = S·A·I, with the state's whole spin S, and include the sign of the isotope's magnetic moment. The isotropic part a is the contact term. The axial part b is half of the dipolar principal value of largest size, so an axial tensor has a + 2b along its axis and a − b across it. At g = 2, 28.0 MHz splits a line by 1 mT. Vzz is the electric field gradient's principal value of largest size, and η is |Vxx − Vyy|/|Vzz|. In the methods other than HSE06, b and Vzz are from the principal values whose axes lie nearest to HSE06's. An atom's spin is the net spin, in electrons, of all the space that is nearer to it than to any other atom, so a vacancy's is shared among its neighbours. The parts by angular momentum are those within its PAW sphere, which misses much of a diffuse orbital and can take in some of a neighbour's. Places are in Å from the defect's middle. They and the axes are in the Cartesian frame of the primitive cell below. A small v is a vacancy.", "notes": ["The quadrupole coupling of Al may be somewhat too small, through its PAW file."], "structure_in_HSE06": {"in_words": "One N lies on a 4-fold site of O, with 4 Al at 1.86 to 2.21 Å. A 4-fold site of O is empty, 2.44 Å from the N.", "atoms_as_element_x_y_z_spin": ["N 0.70 0.10 0.99 0.82", "Al 0.07 -1.55 0.40 0.00", "Al 0.11 1.63 0.00 -0.01", "Al 2.41 0.00 2.04 0.01", "Al -2.61 0.03 -2.00 0.00", "Al 0.08 -1.49 -2.46 0.00", "Al 0.03 1.47 2.59 0.02", "O -0.71 -2.52 -1.02 0.00", "O 1.40 -1.35 -1.02 0.03", "O -1.41 1.41 1.15 0.03", "O -1.62 -1.22 -3.10 0.00"]}, "spin_on_all_atoms_by_element": {"HSE06": {"Al": 0.02, "N": 0.82, "O": 0.16}, "DD-PBE0": {"Al": 0.02, "N": 0.83, "O": 0.15}, "r²SCAN": {"Al": 0.01, "N": 0.8, "O": 0.18}, "PBEsol": {"Al": 0.03, "N": 0.74, "O": 0.23}}, "isotopes": {"¹⁴N": {"I": "1", "γ/2π_MHz/T": 3.078, "Q_barn": 0.02044, "natural_abundance_percent": 99.632, "tests_on_radicals": {"with s-like spin": {"all_electron_a_in_HSE06_MHz": 127, "VASP's_error_percent": {"HSE06": 2, "r²SCAN": 13, "PBEsol": 5}}, "with pure p spin": {"all_electron_a_in_HSE06_MHz": 26.2, "VASP's_error_percent": {"HSE06": 6, "r²SCAN": 67, "PBEsol": 22}}, "VASP's_error_in_b_in_HSE06_percent": 3}}, "²⁷Al": {"I": "5/2", "γ/2π_MHz/T": 11.103, "Q_barn": 0.1466, "natural_abundance_percent": 100.0, "tests_on_radicals": {"with s-like spin": {"all_electron_a_in_HSE06_MHz": 640, "VASP's_error_percent": {"HSE06": -1, "r²SCAN": -5, "PBEsol": 0}}, "with pure p spin": {"all_electron_a_in_HSE06_MHz": -118, "VASP's_error_percent": {"HSE06": 4, "r²SCAN": 11, "PBEsol": -4}}, "VASP's_error_in_b_in_HSE06_percent": 0}}, "¹⁷O": {"I": "5/2", "γ/2π_MHz/T": -5.774, "Q_barn": -0.0256, "natural_abundance_percent": 0.038, "tests_on_radicals": {"with s-like spin": {"all_electron_a_in_HSE06_MHz": -275, "VASP's_error_percent": {"HSE06": 3, "r²SCAN": 15, "PBEsol": 6}}, "with pure p spin": {"all_electron_a_in_HSE06_MHz": -58.8, "VASP's_error_percent": {"HSE06": 5, "r²SCAN": 69, "PBEsol": 19}}, "VASP's_error_in_b_in_HSE06_percent": 2}}}, "about_the_shells": "No symmetry was imposed on the runs. The approximate point group has those of the crystal's operations that keep the nearby atoms within 0.07 Å (0.2 Å in a flexible network, if its bonds match), and the main spins and their couplings within 15%, in HSE06 or on a mesh if one was run. Spins and tensors are averaged over it, since the supercell and its k-point often have less symmetry than the defect. Where they split like nuclei by more than that, the group found is too low. A shell is the nuclei of one element that lie about as far from the defect's middle and whose principal values match within about 5% of the largest, by symmetry or by chance. Its values are their mean, and its place, neighbours and axis are those of one of them. Only the defect's own atoms, those with the most spin and the most strongly coupled are given, and none that lies nearly as close to the defect's image in the next cell. The values are for one frozen structure, whose spin can be gathered on fewer atoms than ESR finds. A real centre that hops or tunnels between like distortions shows their average, and one on another of the host's sites may differ.", "approximate_point_group": "C1", "shells": [{"nucleus": "¹⁴N", "count": 1, "role": "the defect's own and the one with the most spin in HSE06", "place_Å": "0.70 0.10 0.99", "neighbours": "4 Al at 1.86 to 2.21 Å", "spin_on_each_atom": {"HSE06": 0.82, "DD-PBE0": 0.833, "r²SCAN": 0.804, "PBEsol": 0.74}, "spin_in_its_sphere_in_HSE06": {"s": 0.019, "p": 0.533}, "isotropic_a_MHz": {"HSE06": 22.1, "DD-PBE0": 23.5, "r²SCAN": 46.6, "PBEsol": 17.6}, "core's_part_of_a_in_HSE06_MHz": -38.4, "axial_b_MHz": {"HSE06": 38.6, "DD-PBE0": 39.0, "r²SCAN": 38.5, "PBEsol": 34.7}, "principal_values_in_HSE06_MHz": [99.3, -17.0, -15.9], "axis_of_b_in_HSE06": "0.74 0.03 -0.67", "quadrupole_coupling_eQVzz/h_MHz": {"HSE06": 5.56, "DD-PBE0": 5.64, "r²SCAN": 5.42, "PBEsol": 4.97}, "η_in_HSE06": 0.33}, {"nucleus": "²⁷Al", "count": 1, "place_Å": "0.07 -1.55 0.40", "from_the_nearest_atom_with_the_most_spin_Å": 1.86, "neighbours": "4 O at 1.75 to 1.96 Å and 1 N at 1.86 Å", "spin_on_each_atom": {"HSE06": -0.004, "DD-PBE0": -0.004, "r²SCAN": -0.006, "PBEsol": -0.004}, "spin_in_its_sphere_in_HSE06": {"s": -0.004, "p": -0.005, "d": 0.001}, "isotropic_a_MHz": {"HSE06": -31.8, "DD-PBE0": -32.9, "r²SCAN": -33.5, "PBEsol": -29.0}, "axial_b_MHz": {"HSE06": 1.05, "DD-PBE0": 1.04, "r²SCAN": 0.83, "PBEsol": 0.99}, "principal_values_in_HSE06_MHz": [-33.2, -32.5, -29.7], "axis_of_b_in_HSE06": "0.24 0.76 0.60", "quadrupole_coupling_eQVzz/h_MHz": {"HSE06": 7.72, "DD-PBE0": 7.78, "r²SCAN": 7.44, "PBEsol": 7.58}, "η_in_HSE06": 0.92}, {"nucleus": "¹⁷O", "count": 1, "place_Å": "1.65 1.51 -0.97", "from_the_nearest_atom_with_the_most_spin_Å": 2.6, "neighbours": "4 Al at 1.83 to 2.02 Å", "spin_on_each_atom": {"HSE06": 0.032, "DD-PBE0": 0.03, "r²SCAN": 0.036, "PBEsol": 0.043}, "spin_in_its_sphere_in_HSE06": {"s": 0.002, "p": 0.027}, "isotropic_a_MHz": {"HSE06": -11.8, "DD-PBE0": -12.5, "r²SCAN": -13.0, "PBEsol": -8.29}, "core's_part_of_a_in_HSE06_MHz": 4.47, "axial_b_MHz": {"HSE06": -5.93, "DD-PBE0": -5.63, "r²SCAN": -6.59, "PBEsol": -7.35}, "principal_values_in_HSE06_MHz": [-23.6, -5.91, -5.76], "axis_of_b_in_HSE06": "-0.27 -0.63 0.72", "quadrupole_coupling_eQVzz/h_MHz": {"HSE06": 2.51, "DD-PBE0": 2.52, "r²SCAN": 2.4, "PBEsol": 2.3}, "η_in_HSE06": 0.57}, {"nucleus": "²⁷Al", "count": 1, "place_Å": "0.11 1.63 0.00", "from_the_nearest_atom_with_the_most_spin_Å": 1.92, "neighbours": "4 O at 1.80 to 1.92 Å and 1 N at 1.92 Å", "spin_on_each_atom": {"HSE06": -0.005, "DD-PBE0": -0.005, "r²SCAN": -0.007, "PBEsol": -0.005}, "spin_in_its_sphere_in_HSE06": {"s": -0.002, "p": -0.004}, "isotropic_a_MHz": {"HSE06": -19.9, "DD-PBE0": -20.6, "r²SCAN": -20.9, "PBEsol": -18.1}, "axial_b_MHz": {"HSE06": 1.29, "DD-PBE0": 1.3, "r²SCAN": 1.08, "PBEsol": 1.18}, "principal_values_in_HSE06_MHz": [-21.5, -20.9, -17.3], "axis_of_b_in_HSE06": "-0.42 0.70 -0.57", "quadrupole_coupling_eQVzz/h_MHz": {"HSE06": 10.2, "DD-PBE0": 10.3, "r²SCAN": 9.67, "PBEsol": 9.81}, "η_in_HSE06": 0.81}, {"nucleus": "¹⁷O", "count": 1, "place_Å": "-1.41 1.41 1.15", "from_the_nearest_atom_with_the_most_spin_Å": 2.5, "neighbours": "4 Al at 1.86 to 2.03 Å", "spin_on_each_atom": {"HSE06": 0.027, "DD-PBE0": 0.025, "r²SCAN": 0.029, "PBEsol": 0.035}, "spin_in_its_sphere_in_HSE06": {"s": 0.001, "p": 0.022}, "isotropic_a_MHz": {"HSE06": -10.2, "DD-PBE0": -10.7, "r²SCAN": -11.1, "PBEsol": -7.82}, "core's_part_of_a_in_HSE06_MHz": 3.65, "axial_b_MHz": {"HSE06": -5.22, "DD-PBE0": -4.98, "r²SCAN": -5.7, "PBEsol": -6.33}, "principal_values_in_HSE06_MHz": [-20.7, -5.22, -4.77], "axis_of_b_in_HSE06": "0.86 -0.50 0.13", "quadrupole_coupling_eQVzz/h_MHz": {"HSE06": 2.07, "DD-PBE0": 2.06, "r²SCAN": 1.93, "PBEsol": 1.96}, "η_in_HSE06": 0.28}, {"nucleus": "¹⁷O", "count": 1, "place_Å": "-0.86 0.02 3.29", "from_the_nearest_atom_with_the_most_spin_Å": 2.78, "neighbours": "4 Al at 1.83 to 2.03 Å", "spin_on_each_atom": {"HSE06": 0.03, "DD-PBE0": 0.028, "r²SCAN": 0.033, "PBEsol": 0.04}, "spin_in_its_sphere_in_HSE06": {"s": 0.001, "p": 0.025}, "isotropic_a_MHz": {"HSE06": -9.34, "DD-PBE0": -9.94, "r²SCAN": -10.9, "PBEsol": -6.63}, "core's_part_of_a_in_HSE06_MHz": 4.08, "axial_b_MHz": {"HSE06": -5.35, "DD-PBE0": -5.1, "r²SCAN": -5.96, "PBEsol": -6.69}, "principal_values_in_HSE06_MHz": [-20.0, -4.01, -3.97], "axis_of_b_in_HSE06": "-0.62 0.05 0.79", "quadrupole_coupling_eQVzz/h_MHz": {"HSE06": 2.24, "DD-PBE0": 2.25, "r²SCAN": 2.13, "PBEsol": 2.09}, "η_in_HSE06": 0.65}, {"nucleus": "¹⁷O", "count": 1, "place_Å": "1.40 -1.35 -1.02", "from_the_nearest_atom_with_the_most_spin_Å": 2.57, "neighbours": "4 Al at 1.87 to 1.96 Å", "spin_on_each_atom": {"HSE06": 0.028, "DD-PBE0": 0.026, "r²SCAN": 0.032, "PBEsol": 0.041}, "spin_in_its_sphere_in_HSE06": {"s": 0.001, "p": 0.024}, "isotropic_a_MHz": {"HSE06": -8.95, "DD-PBE0": -9.43, "r²SCAN": -10.0, "PBEsol": -6.49}, "core's_part_of_a_in_HSE06_MHz": 4.05, "axial_b_MHz": {"HSE06": -5.4, "DD-PBE0": -5.07, "r²SCAN": -6.12, "PBEsol": -7.12}, "principal_values_in_HSE06_MHz": [-19.8, -3.61, -3.49], "axis_of_b_in_HSE06": "-0.19 0.65 0.74", "quadrupole_coupling_eQVzz/h_MHz": {"HSE06": 2.5, "DD-PBE0": 2.54, "r²SCAN": 2.38, "PBEsol": 2.19}, "η_in_HSE06": 0.58}, {"nucleus": "²⁷Al", "count": 1, "place_Å": "2.41 0.00 2.04", "from_the_nearest_atom_with_the_most_spin_Å": 2.0, "neighbours": "5 O at 1.86 to 1.97 Å and 1 N at 2.00 Å", "spin_on_each_atom": {"HSE06": 0.006, "DD-PBE0": 0.006, "r²SCAN": 0.004, "PBEsol": 0.007}, "spin_in_its_sphere_in_HSE06": {"s": -0.001, "d": 0.002}, "isotropic_a_MHz": {"HSE06": -9.91, "DD-PBE0": -10.3, "r²SCAN": -11.1, "PBEsol": -7.98}, "axial_b_MHz": {"HSE06": 2.34, "DD-PBE0": 2.34, "r²SCAN": 2.14, "PBEsol": 2.22}, "principal_values_in_HSE06_MHz": [-12.3, -12.2, -5.23], "axis_of_b_in_HSE06": "0.71 -0.05 0.70", "quadrupole_coupling_eQVzz/h_MHz": {"HSE06": -1.71, "DD-PBE0": -1.75, "r²SCAN": -1.57, "PBEsol": -1.49}, "η_in_HSE06": 0.08}], "agreement_between_methods": {"about": "Each is against HSE06. The overlap is 1 − Σ|s − s′|/Σ(|s| + |s′|) over all atoms, and is 1 where their spins are the same. The counts and the mean are over the shells above that have a principal value of 5 MHz or more in HSE06, and the mean is of the changes' sizes, in the principal value whose axis lies nearest to that of HSE06's largest.", "DD-PBE0": {"overlap_of_the_atoms'_spins": 0.99, "shells_with_the_same_sign_of_a": "8 of 8", "same_strongest_shell": true, "mean_change_in_the_largest_principal_value_percent": 2}, "r²SCAN": {"overlap_of_the_atoms'_spins": 0.98, "shells_with_the_same_sign_of_a": "8 of 8", "same_strongest_shell": true, "mean_change_in_the_largest_principal_value_percent": 11}, "PBEsol": {"overlap_of_the_atoms'_spins": 0.92, "shells_with_the_same_sign_of_a": "8 of 8", "same_strongest_shell": true, "mean_change_in_the_largest_principal_value_percent": 7}}, "host_crystal": {"space_group": "R-3c", "primitive_cell_Å": ["-4.7596 0.0000 0.0000", "2.3798 -4.1219 0.0000", "-2.3798 1.3740 4.3321"], "supercell_matrix": [[-2, -3, -1], [0, 2, -1], [3, 0, -1]], "nearest_image_Å": 12.7}, "run_times": ["a rough start in PBEsol or PBEsol+U, an HSE06 relaxation, and the couplings in HSE06 and then in the three other methods, in VASP (189 atoms): 2,433 s on 16 vCPUs (AMD EPYC)."]}